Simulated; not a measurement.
{"film": "amorphous In–Ga–Zn oxide (In:Ga:Zn = 2:1:3)", "defect": "an oxygen vacancy", "method": "Plane-wave PAW DFT in VASP 6.6.1, with the potentials In_d, Ga_d_GW, Zn, O and H, at 450 eV, in a periodic amorphous cell of about 72 metal atoms, made self-consistent at the one k-point (¼, ¼, ¼). Each run begins with a rough one in PBEsol, which in a charged cell gives a BRMIX warning, as it starts from neutral atoms. Every run is a single point at a structure that r²SCAN relaxed in our DFT code, in a cell that a learned potential had quenched. A defect's structure is a minimum from a search about one site. It needn't be the lowest there, nor its charge the stable one. The cell has one defect for about 100 O, and a uniform background cancels any charge. Its O are matched to the perfect film's by the least movement, which also names any vacant site, and a distance from the defect is from the nearest of that site and its H. r²SCAN and LAK are meta-GGAs, and HSE06 is a screened hybrid. A shift is a core electron's binding energy, as XPS sees it, less its element's mean in the perfect cell. An initial-state shift has no hole, and is that of the depth of r²SCAN's 1s level, for the metals too. A shift with the hole comes from the cost in total energy of taking an electron from one atom's O 1s, In 3d, Ga 2p or Zn 2p shell and out of the cell, while the valence electrons relax, without spin, and the atoms and the other core electrons are held. That cost less the 1s level's depth is set against its mean over eight O, or two atoms of that metal, drawn at random from the perfect cell, and the difference is added to the initial-state shift. A defect's cell is aligned with the perfect one on the levels of the half of the atoms that lie furthest from the defect. The atoms described are any hydroxyl's O, the nearest metal to any H on metal and, where electrons are trapped, the nearby metal or pair of metals whose spheres gain most s electrons in r²SCAN. Beside an H, those must also match the metals that hold the electrons in our DFT code. If that leaves no O or no metal, the most changed one is added, which is that within 4 Å whose 1s level the defect moves most, up or down. In, Ga and Zn count as bonded to O within 2.65, 2.35 and 2.5 Å, and to H within 2.45, 2.2 and 2.25, and H to O within 1.3.", "film's_making": "The film is modelled by 7 cubic, periodic and stoichiometric cells of 162 atoms, with no surface and no hydrogen of their own. A learned potential cooled each from a melt, at 10 K/ps from 1,900 to 700 K, at no pressure. 3 more of this film's cells were dropped for beginning to crystallise. r²SCAN relaxed the cells to zero pressure, though a cube keeps a shear stress of about 1 GPa, and aged them: it put a vacancy (neutral, and +2) or a proton at each O, or a hydride beside each metal atom, relaxed, undid that and relaxed again, and kept any form that was over 0.04 eV lower with no O–O or metal–metal bond. A wider search can still find lower ones. A sputtered or ALD film isn't made so, and its structure may differ.", "known_errors": "An initial-state shift can have the wrong sign beside a defect: in our first 450 or so defects, r²SCAN's hole added 0.4 to 1.0 eV at a hydroxyl, and took 0.3 to 1.0 eV from a metal with trapped electrons, 0.2 ± 0.1 from a hydride's metal and 0.1 ± 0.2 from an O beside a vacancy. Beside a charged defect that was alone, with no free carriers, the shifts would be roughly 0.2 eV higher for each positive charge and lower for each negative one, which can be 100% of them, and that isn't added. The few drawn atoms leave the zero of the shifts with a hole unsure by about 0.04 eV, or 8% of a shift of 0.5 eV. In five defects' cells, a cutoff of 600 eV or four k-points moved r²SCAN's shifts by at most 0.01 eV, or 2% of their mean size. Between gases, such shifts were within about 5% of those of PySCF with all electrons, though each metal had only two or three gases. No larger cell was tried, and no second code has repeated a film.", "lab_check": "Against hydroxyls' measured O 1s shifts in eight crystalline hydroxides and oxyhydroxides, r²SCAN's were 14% (0.16 eV) off on average, mostly too small, which passes our bar of 25%. LAK's and HSE06's were 12% off. In amorphous InGaZnO₄, ZnGa₂O₄ and ZnAl₂O₄, seven separations of O 1s from a metal's line, less the same in that metal's own oxide, were 92% (0.23 eV) off in r²SCAN, which misses that bar, though the sources themselves scatter by 0.1 to 0.3 eV. The shifts of metal–metal bonds in GaSe and InSe had the right sign and were 33% too small, but are too few for a test. No shift at a vacancy or a hydride was checked.", "series": "XPS shifts: oxygen vacancies in amorphous In–Ga–Zn oxide (In:Ga:Zn = 2:1:3)", "cell": {"name": "cell 2, site 127", "atoms_with_no_defect": "In24 Ga12 Zn36 O90", "side_Å": 12.63, "film's_density_g/cm³": 6.06}, "charge": "0", "metals_about_the_vacant_site_in_the_perfect_film": "InGaZn2", "atoms_within_4_Å_of_the_defect_or_described_below,_by_their_numbers_in_this_cell,_xyz_in_Å": "the vacant site: 0.00 0.00 0.00; Ga 27: -0.34 0.56 -1.53; In 0: 1.85 -0.16 0.07; Zn 71: -0.19 0.91 1.76; O 134: 1.47 1.30 -1.54; O 148: -1.33 -1.80 1.19; O 87: -2.13 1.04 1.10; Zn 39: 0.31 -2.57 0.38; O 138: -2.31 -0.27 -1.37; Ga 26: -2.66 -0.72 0.46; O 129: 1.88 1.05 2.00; O 88: -1.43 2.08 -1.60; O 72: 1.71 -1.89 1.68; O 130: 2.01 -2.11 -1.07; O 124: -0.16 2.86 1.39; O 149: -0.91 -2.78 -1.34; Zn 69: -1.73 2.70 0.20; O 150: -0.39 -0.19 -3.32; O 135: -0.54 -0.16 3.45; Zn 37: -1.71 -1.65 -2.67; In 4: 1.81 -0.60 3.38; O 101: 3.92 -0.34 -0.06", "about_this_form": ["In r²SCAN this form's highest filled level lies over the conduction edge or within 0.3 eV of it, so in a larger cell the band may take its electrons."], "atoms": [{"line": "O 1s of atom 138", "is": "the most changed O within 4 Å", "neighbours_(and_how_many_O_each_metal_has)": "Ga at 1.92 Å (5 O), Zn at 1.98 Å (5 O), Zn at 1.98 Å (4 O), Ga at 2.14 Å (4 O)", "from_the_defect_Å": 2.7, "in_the_perfect_film": "Ga at 1.90 Å (5 O), Zn at 1.91 Å (5 O), Zn at 1.92 Å (4 O)", "moved_from_there_Å": 0.3, "initial-state_shift_in_r²SCAN_eV": 0.01, "of_which_the_change_from_the_perfect_film_eV": 0.56, "shift_with_the_hole_eV": {"r²SCAN": -0.15, "LAK": -0.21, "HSE06": -0.2}}, {"line": "In 3d of atom 0", "is": "a metal with a share of the trapped electrons", "neighbours": "O at 2.08, 2.21, 2.26, 2.28 and 2.37 Å; nearest metal Ga at 2.80 Å", "from_the_defect_Å": 1.86, "in_the_perfect_film": "O at 2.03, 2.11, 2.21, 2.23, 2.23 and 2.37 Å; nearest metal Zn at 2.88 Å", "moved_from_there_Å": 0.25, "s_electrons_gained_in_r²SCAN": 0.07, "initial-state_shift_in_r²SCAN_eV": -0.03, "of_which_the_change_from_the_perfect_film_eV": 0.21, "shift_with_the_hole_eV": {"r²SCAN": -0.64, "LAK": -0.7, "HSE06": -0.78}}, {"line": "Ga 2p of atom 27", "is": "a metal with a share of the trapped electrons", "neighbours": "O at 1.88, 1.94, 1.95 and 2.14 Å; nearest metal In at 2.80 Å", "from_the_defect_Å": 1.66, "in_the_perfect_film": "O at 1.84, 1.85, 1.88 and 1.89 Å; nearest metal Zn at 2.97 Å", "moved_from_there_Å": 0.31, "s_electrons_gained_in_r²SCAN": 0.06, "initial-state_shift_in_r²SCAN_eV": 0.22, "of_which_the_change_from_the_perfect_film_eV": 0.09, "shift_with_the_hole_eV": {"r²SCAN": -0.55, "LAK": -0.61, "HSE06": -0.63}}], "other_atoms_within_4_Å": {"columns": "the atom (and its neighbours), its distance from the defect in Å, its initial-state shift in r²SCAN, and the change in that from the perfect film, in eV", "rows": ["Zn 71 (4 O) 1.99 0.39 0.12", "O 134 (In2Ga) 2.50 -0.03 -0.17", "O 148 (InGaZn) 2.54 -0.63 0.05", "O 87 (GaZn3, was Ga2Zn2) 2.61 -0.03 -0.46", "Zn 39 (5 O, was 6 O) 2.62 -0.31 0.16", "Ga 26 (5 O) 2.79 -0.16 -0.21", "O 129 (In2Zn2) 2.93 -0.19 -0.15", "O 88 (GaZn3) 2.99 -0.03 -0.20", "O 72 (In2Zn2) 3.05 -0.59 -0.14", "O 130 (In3Zn) 3.10 -0.18 -0.05", "O 124 (InZn3) 3.18 -0.12 -0.41", "O 149 (InZn3) 3.21 -0.49 -0.04", "Zn 69 (4 O) 3.21 0.01 -0.19", "O 150 (InGaZn2) 3.34 0.27 -0.21", "O 135 (In2GaZn, was GaZn2) 3.49 0.13 -0.24", "Zn 37 (4 O) 3.57 0.25 0.22", "In 4 (6 O, was 5 O) 3.88 -0.44 -0.23", "O 101 (In4) 3.93 -0.06 -0.12"]}, "initial-state_shifts_in_r²SCAN_of_the_cell's_89_O": {"mean_change_from_the_perfect_film_of_the_13_within_4_Å_eV": -0.12, "greatest_eV": {"here": 0.8, "at_the_same_sites_in_the_perfect_film": 0.79}, "number_over_+0.8_eV": {"here": 0, "at_the_same_sites_in_the_perfect_film": 0}}, "mean_seconds_for_one_hole_on_16_vCPUs,_with_the_last_two_starting_from_r²SCAN's_orbitals": {"the start in PBEsol": 253, "r²SCAN": 417, "LAK": 506, "HSE06": 2887}, "run_times": ["r²SCAN ground state, with core levels and field gradients, in VASP, 2 runs (161 to 162 atoms): 594 to 1,687 s each on 16 vCPUs (AMD EPYC, Intel Xeon).", "single points with a core hole in r²SCAN, then LAK, then HSE06, in VASP, 3 runs (161 atoms): 3,541 to 4,751 s each on 16 vCPUs (AMD EPYC, Intel Xeon).", "LAK ground state, with core levels and field gradients, in VASP (161 atoms): 528 s on 16 vCPUs (Intel Xeon).", "HSE06 ground state, with core levels and field gradients, in VASP (161 atoms): 2,535 s on 16 vCPUs (AMD EPYC)."]}